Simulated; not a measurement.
{"formula": "Ac2TeS2", "space_group": "P-3m1", "property": "refractive index and optical absorption", "method": {"name": "r²SCAN+rVV10 by independent particles, moved to HSE06's gap, without excitons, local fields, phonons or spin–orbit coupling", "program": "dft", "known_error": "In our tests on 54 crystals with direct gaps over 1.2 eV, it missed the refractive index measured below the gap by 3% on average, while Abbe numbers were about a quarter too high, and absorption near the edge was often only half the measured."}, "notes": ["If p, d or f levels of Te form a band edge, spin–orbit coupling mixes them, which can brighten a weak or forbidden transition, though not one that parity forbids.", "The onsets share the error of HSE06's gap. In our tests on 150 semiconductors to which it gave 1 to 4 eV, HSE06 missed the measured gap by 0.3 eV on average, and was up to about 1 eV too narrow in ionic ones.", "The remaining notes are on the crystal's structure and ground state.", "The gap in r²SCAN+rVV10 is typically 20 to 30% too narrow, by our tests."], "caution": "Some of these results are doubtful; see the notes after them.", "values": {"refractive_index_at_long_wavelengths": 2.42, "electronic_permittivity": 5.86, "refractive_index_at_589_nm": 2.56, "refractive_index_at_589_nm_by_polarisation": {"across c": 2.56, "along c": 2.54}, "birefringence_at_long_wavelengths": 0.022, "birefringence_at_589_nm": 0.029, "abbe_number": 14, "onset_of_direct_absorption_at_1_per_μm_eV": 3.69, "onset_above_band_gap_eV": 0.6, "onset_of_direct_absorption_at_10_per_μm_eV": 3.94, "direct_absorption_at_589_nm_per_μm": 0, "efficiency_of_an_ideal_solar_cell_0.5_μm_thick_by_direct_absorption_percent": 0.6}, "structure": {"cell": {"a": 4.884, "c": 8.012}, "sites": [["Ac", "2d", "1/3", "2/3", 0.2645], ["Te", "1a", 0, 0, 0], ["S", "2d", "1/3", "2/3", 0.6368]], "relaxed_in": "r²SCAN+rVV10", "starting_structure": "a guess, made by putting other elements into another crystal's structure, and relaxing or resizing it with learned potentials"}, "ground_state": {"method": "r²SCAN+rVV10", "program": "dft", "energy_above_hull_meV_per_atom": 0, "magnetic_order": "none"}, "notes_on_the_results": {"notes": ["Every transition is moved up by 0.51 eV, which makes the least direct gap 3.38 eV, as in HSE06. The band gap in HSE06 is 3.09 eV, and without phonons nothing is absorbed between the two.", "The transition across r²SCAN+rVV10's least direct gap, at Γ, is weak: its Kane energy 2|p|²/m is 0.05 eV, as a mean over polarisations (0.00 across c and 0.16 along c). The first transition at that point whose mean Kane energy is 1 eV or more lies 0.28 eV higher.", "Direct absorption that is under 1 per μm, but can still matter in a thick piece, begins at the least direct gap of 3.38 eV.", "The polarisations' onsets lie close together: their spread, from where one reaches 1 per μm to where all do, is 0.04 eV.", "Up to 10 eV, the mean ε₂, smoothed by 0.1 eV, has a peak of 13 at 6.3 eV.", "Sunlight (AM1.5G) offers 1.4 mA/cm² above the band gap of 3.09 eV, of which a film 500 nm thick on a mirror, with no reflection at its front, absorbs 0.2 by direct transitions. With only the radiative loss of a perfect absorber with that gap, a film's efficiency would be 0.6%.", "Spin–orbit coupling, which is left out, narrows the least direct gap by 0.17 eV, and may move the onsets by as much."]}, "run_times": {"this_property": ["HSE06 single point with band energies (5 atoms, 75 k-points, bands at 5 k-points): 24 s on 16 vCPUs (Intel Xeon).", "r²SCAN+rVV10 single point with independent-particle optics, 2 runs (5 atoms, 144 k-points): 19 s (1 k-point for the optics, 37 empty bands) and 5.3 min (54 empty bands, k·p interpolation between the k-points) on 4 vCPUs (Intel Xeon).", "Together these used 29 vCPU-minutes."]}}